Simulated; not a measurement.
{"formula": "MgInSi", "space_group": "P2_1/m", "property": "optical response and colour of a metal", "method": {"name": "r²SCAN", "program": "dft", "known_error": "In our tests on 21 metals, its reflectance near 633 nm missed the measured one by 4 percentage points in the median, but by 19 to 28 in copper, TiN and AuAl₂, and in an earlier test by 38 in VN."}, "notes": ["The spectrum is that of independent particles, without local fields or spin–orbit coupling. The free electrons' damping isn't calculated, but taken as 0.1 eV. The transitions between bands are smeared by 0.1 eV, and their lifetimes, which would smooth peaks and dips, are left out.", "A reflectance is a flat surface's at normal incidence, and the colour is that of its mirror reflection in daylight. They and ε are means over polarisations. The film is free-standing and has that mean ε, and the sunlight is AM1.5G. The sphere is far smaller than the wavelength, and a value for a range is a mean over photon energy. The dip is the lowest clear local minimum from 390 to 750 nm, and its place is only rough.", "The lowest plasmon is taken as the first energy at which ε₁ rises through zero with an ε₂ under 2, or under 5 if that zero is sharp. The strongest peak of energy loss can lie far higher. Over 8 eV ε₁ often grazes zero, so the plasmon can be many eV wide, and another zero could have counted. Its energy hasn't been tested against measurement."], "structure": {"cell": {"a": 5.261, "b": 3.689, "c": 6.979, "beta": 103.39}, "sites": [["Mg", "2e", 0.1692, 0.25, 0.1853], ["In", "2e", 0.7427, 0.25, 0.4624], ["Si", "2e", 0.6355, 0.25, 0.0644]], "relaxed_in": "r²SCAN", "starting_structure": "a calculated one from the Alexandria database"}, "values": {"unscreened_plasma_energy_of_free_electrons_eV": 5.0, "least_unscreened_plasma_energy_over_polarisations_eV": 2.52, "polarisation_of_plasmon_and_onset": "in the direction in which the crystal conducts best", "lowest_plasmon_eV": 13.03, "interband_onset_eV": null, "reflectance_percent": {"450 nm": 57, "550 nm": 54, "633 nm": 57, "650 nm": 58}, "permittivity_at_633_nm": {"ε1": 3.1, "ε2": 21}, "dip_in_reflectance": {"wavelength_nm": 500, "reflectance_percent": 52}, "interband_ε2": {"0.5 eV": 34, "0.75 eV": 38, "1 eV": 39, "1.25 eV": 26, "1.5 eV": 21, "2 eV": 21, "3 eV": 23, "5 eV": 5.0}, "colour_CIELAB": {"L*": 79, "a*": 3, "b*": -2, "C*": 4}, "sunlight_absorbed_by_an_opaque_piece_percent": 38, "daylight_through_a_10_nm_film_percent": 20, "width_of_hyperbolic_range_eV": 0.21, "absorption_of_a_small_sphere_in_water_um2_per_um3": {"400 to 700 nm": 12, "700 to 1350 nm": 4.3}, "mean_interband_ε2_from_800_to_2500_nm": 32}, "ground_state": {"method": "r²SCAN", "program": "dft", "energy_above_hull_meV_per_atom": 81, "magnetic_order": "none"}, "notes_on_the_results": {"notes": ["The free electrons' plasma energy is 5.00 eV (5.9 along b, 5.8 at 6° from a and 2.5 nearly perpendicular to the ab plane). The plasmon is given for light polarised in the direction in which the crystal conducts best. That polarisation's ε₁ first rises through zero at 2.08 eV, but with an ε₂ of 13 that is too damped to count as a plasmon. The lowest zero that is sharp, or has little loss, is the plasmon at 13.03 eV.", "Up to 8 eV, the mean ε₂ of the transitions between bands has local peaks of 40 at 0.9 eV and 26 at 2.8 eV. For light polarised in the direction in which the crystal conducts best, the ε₂ of the transitions between bands is already over 1 at 0.3 eV, the lowest energy that is looked at, so no onset is given. A clear window, in which it stays under 1 just above the plasmon, is looked for only where the plasmon lies under 5 eV.", "At 633 nm, by axis, ε is −9.4 + 16i at 5° from a, −2.5 + 13i along b and 21 + 33i nearly perpendicular to the ab plane. Depending on the polarisation, the reflectance runs from 51 to 64%, a contrast of 13 points.", "The absorption of a small sphere of it in water has no strong, clear peak between 0.5 and 5 eV, but rises to 66 μm² per μm³ by 5 eV. The sphere's plasmon needs ε₁ near −3.5 and a small ε₂.", "From 0.53 eV to 0.74 eV the crystal is hyperbolic: ε₁ is negative for one polarisation and positive for another, and in both larger in size than ε₂. The loss matters least at 0.62 eV, where ε is −63 + 44i along b and 24 + 17i nearly perpendicular to the ab plane. Its lower end is set by the positive ε₁, and just beyond it ε is 19 + 20i nearly perpendicular to the ab plane. Its upper end is set by the negative ε₁, and just beyond it ε is −37 + 37i along b."]}, "run_times": {"this_property": ["r²SCAN single point with independent-particle optics (6 atoms, 480 k-points, 240-point k-mesh for the optics, 66 bands, k·p interpolation between the k-points): 37 s on 4 vCPUs (AMD EPYC)."]}}